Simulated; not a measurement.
{"material": "amorphous Y₀.₉Be₀.₁O₁.₄₅ on GaN", "family": "amorphous insulators on GaN and silicon carbide", "design": {"channel": "GaN", "host": "Y", "guest": "Be", "share": 0.1, "nitrogen": 0}, "what": "one periodic stack of amorphous Y₀.₉Be₀.₁O₁.₄₅ and GaN(0001), with two interfaces", "formula": "Be4Ga120Y38H18N120O70", "method": "Quenched from the melt with the learned potential PET-MAD, and partly relaxed in r²SCAN with the channel's inner planes held. The barriers use this stack's line-up, HSE06 edges for the channel, and dielectric-dependent PBE0 edges for the vibrating glass. The channel is two mirrored halves, whose backs are capped with hydrogen and face each other across a gap.", "check_against_measurements": {"summary": "Barriers for holes were compared with 18 photoemission values from three groups, mostly of simple oxides on GaN. A change of insulator within one group's values was 0.63 eV off, against 1.03 eV for predicting no change, but among the metal oxides alone it was hardly better than predicting no change. Barriers for electrons failed the same check (1.6 eV off, no better than no change), and oxynitrides, the interface's own dipole and the other properties are unchecked.", "properties": {"barrier for holes": {"bar": "missed, with an error in a change of 0.63 eV, where 0.5 was allowed and predicting no change gives 1.03", "least_change_taken_as_resolved": "0.65 eV"}}, "failed": {"barrier for electrons": "an error in a change of 1.63 eV, against a bar of 0.50 and 1.60 for predicting no change"}}, "known_limit": "Against 12 measured cases on GaN and SiC, ten of this method's conduction edges were within about 0.8 eV, as often high as low. MgO's was about 3 eV too low, and that of an oxide of Al and Ti 1.5 eV too high. So a change in the barrier for electrons between insulators was no better than predicting none.", "caveats": ["By our own rule, a cell is partly crystallised if its cations' strongest Bragg peak is over half a perfect crystal's. Glassy ones have 0.15 to 0.4 of it, and some lie between.", "The hybrid's gaps of these glasses can miss those of real films by about 2 eV either way. Silica's is 9.9 eV against a measured 8.9 (Afanas'ev and Stesmans, 2000), and MgO's barriers on GaN are 2.3 eV for holes and 0.1 for electrons, against a measured 1.2 and 2.8 (Supardan and colleagues, 2019)."], "quench_ps": 13.8, "partly_crystallised": false, "strongest_bragg_peak_of_the_cations": 0.375, "barriers_ev": {"electrons": 0.844, "holes": 1.719}, "r2scan_gap_at_one_k_point_ev": 2.244, "largest_force_left_ev_angstrom": 0.119, "structure_from_learned_potential": {"lattice_angstrom": [[9.567, 5.524, 0.0], [-9.567, 5.524, 0.0], [0.0, 0.0, 45.482]], "sites_fractional": [["Ga", 0.0037, 0.5007, 0.6167], ["Ga", 0.1631, 0.8315, 0.6172], ["Ga", 0.9938, 0.9985, 0.6196], ["Ga", 0.1674, 0.3283, 0.6166], ["Ga", 0.3346, 0.665, 0.6181], ["Ga", 0.3318, 0.1609, 0.6165], ["Ga", 0.4988, 0.4967, 0.6156], ["Ga", 0.6677, 0.8327, 0.6159], ["Ga", 0.495, 0.9919, 0.6162], ["Ga", 0.6641, 0.3298, 0.6131], ["Ga", 0.825, 0.655, 0.6187], ["Ga", 0.8343, 0.1718, 0.6162], ["N", 0.1691, 0.6673, 0.6033], ["N", 0.3295, 0.9947, 0.6022], ["N", 0.1628, 0.159, 0.6033], ["N", 0.3329, 0.4985, 0.6029], ["N", 0.4988, 0.8283, 0.6024], ["N", 0.4964, 0.3298, 0.6015], ["N", 0.6664, 0.6639, 0.6027], ["N", 0.8329, 0.0029, 0.6029], ["N", 0.6624, 0.1611, 0.6022], ["N", 0.8352, 0.4977, 0.6024], ["N", 0.9916, 0.8279, 0.6049], ["N", 0.0035, 0.3345, 0.6024], ["Ga", 0.1675, 0.6671, 0.5602], ["Ga", 0.3328, 0.9993, 0.5597], ["Ga", 0.1657, 0.1651, 0.5603], ["Ga", 0.3332, 0.5002, 0.56], ["Ga", 0.4996, 0.8323, 0.5598], ["Ga", 0.4988, 0.3328, 0.5591], ["Ga", 0.6672, 0.6664, 0.5599], ["Ga", 0.834, 0.0006, 0.5601], ["Ga", 0.6661, 0.1652, 0.5594], ["Ga", 0.8345, 0.5009, 0.5596], ["Ga", 0.9985, 0.8328, 0.561], ["Ga", 0.0007, 0.3337, 0.5597], ["N", 0.0, 0.5, 0.5457], ["N", 0.1667, 0.8333, 0.5457], ["N", 0.0, 0.0, 0.5457], ["N", 0.1667, 0.3333, 0.5457], ["N", 0.3333, 0.6667, 0.5457], ["N", 0.3333, 0.1667, 0.5457], ["N", 0.5, 0.5, 0.5457], ["N", 0.6667, 0.8333, 0.5457], ["N", 0.5, 0.0, 0.5457], ["N", 0.6667, 0.3333, 0.5457], ["N", 0.8333, 0.6667, 0.5457], ["N", 0.8333, 0.1667, 0.5457], ["Ga", 0.0, 0.5, 0.5027], ["Ga", 0.1667, 0.8333, 0.5027], ["Ga", 0.0, 0.0, 0.5027], ["Ga", 0.1667, 0.3333, 0.5027], ["Ga", 0.3333, 0.6667, 0.5027], ["Ga", 0.3333, 0.1667, 0.5027], ["Ga", 0.5, 0.5, 0.5027], ["Ga", 0.6667, 0.8333, 0.5027], ["Ga", 0.5, 0.0, 0.5027], ["Ga", 0.6667, 0.3333, 0.5027], ["Ga", 0.8333, 0.6667, 0.5027], ["Ga", 0.8333, 0.1667, 0.5027], ["N", 0.1667, 0.6667, 0.4886], ["N", 0.3333, 1.0, 0.4886], ["N", 0.1667, 0.1667, 0.4886], ["N", 0.3333, 0.5, 0.4886], ["N", 0.5, 0.8333, 0.4886], ["N", 0.5, 0.3333, 0.4886], ["N", 0.6667, 0.6667, 0.4886], ["N", 0.8333, 1.0, 0.4886], ["N", 0.6667, 0.1667, 0.4886], ["N", 0.8333, 0.5, 0.4886], ["N", 0.0, 0.8333, 0.4886], ["N", 1.0, 0.3333, 0.4886], ["Ga", 0.1667, 0.6667, 0.4456], ["Ga", 0.3333, 1.0, 0.4456], ["Ga", 0.1667, 0.1667, 0.4456], ["Ga", 0.3333, 0.5, 0.4456], ["Ga", 0.5, 0.8333, 0.4456], ["Ga", 0.5, 0.3333, 0.4456], ["Ga", 0.6667, 0.6667, 0.4456], ["Ga", 0.8333, 1.0, 0.4456], ["Ga", 0.6667, 0.1667, 0.4456], ["Ga", 0.8333, 0.5, 0.4456], ["Ga", 0.0, 0.8333, 0.4456], ["Ga", 1.0, 0.3333, 0.4456], ["N", 0.0, 0.5, 0.4315], ["N", 0.1667, 0.8333, 0.4315], ["N", 0.0, 0.0, 0.4315], ["N", 0.1667, 0.3333, 0.4315], ["N", 0.3333, 0.6667, 0.4315], ["N", 0.3333, 0.1667, 0.4315], ["N", 0.5, 0.5, 0.4315], ["N", 0.6667, 0.8333, 0.4315], ["N", 0.5, 0.0, 0.4315], ["N", 0.6667, 0.3333, 0.4315], ["N", 0.8333, 0.6667, 0.4315], ["N", 0.8333, 0.1667, 0.4315], ["Ga", 0.0, 0.5, 0.3885], ["Ga", 0.1667, 0.8333, 0.3885], ["Ga", 0.0, 0.0, 0.3885], ["Ga", 0.1667, 0.3333, 0.3885], ["Ga", 0.3333, 0.6667, 0.3885], ["Ga", 0.3333, 0.1667, 0.3885], ["Ga", 0.5, 0.5, 0.3885], ["Ga", 0.6667, 0.8333, 0.3885], ["Ga", 0.5, 0.0, 0.3885], ["Ga", 0.6667, 0.3333, 0.3885], ["Ga", 0.8333, 0.6667, 0.3885], ["Ga", 0.8333, 0.1667, 0.3885], ["N", 0.1667, 0.6667, 0.3744], ["N", 0.3333, 1.0, 0.3744], ["N", 0.1667, 0.1667, 0.3744], ["N", 0.3333, 0.5, 0.3744], ["N", 0.5, 0.8333, 0.3744], ["N", 0.5, 0.3333, 0.3744], ["N", 0.6667, 0.6667, 0.3744], ["N", 0.8333, 1.0, 0.3744], ["N", 0.6667, 0.1667, 0.3744], ["N", 0.8333, 0.5, 0.3744], ["N", 0.0, 0.8333, 0.3744], ["N", 1.0, 0.3333, 0.3744], ["H", 0.3333, 1.0, 0.352], ["H", 0.1667, 0.1667, 0.352], ["H", 0.3333, 0.5, 0.352], ["H", 0.5, 0.8333, 0.352], ["H", 0.6667, 0.6667, 0.352], ["H", 0.6667, 0.1667, 0.352], ["H", 0.8333, 0.5, 0.352], ["H", 0.0, 0.8333, 0.352], ["H", 1.0, 0.3333, 0.352], ["Ga", 0.0049, 0.5031, 0.9989], ["Ga", 0.1651, 0.8399, 0.0021], ["Ga", 0.0065, 0.0133, 0.9979], ["Ga", 0.1703, 0.3376, 0.9984], ["Ga", 0.3361, 0.6729, 0.0022], ["Ga", 0.3383, 0.1698, 0.9995], ["Ga", 0.501, 0.5025, 0.9982], ["Ga", 0.6766, 0.8347, 0.0005], ["Ga", 0.4983, 0.9993, 0.001], ["Ga", 0.6705, 0.3374, 0.9982], ["Ga", 0.8343, 0.6696, 0.9995], ["Ga", 0.8311, 0.1647, 0.0012], ["N", 0.1663, 0.6708, 0.0146], ["N", 0.3349, 0.0031, 0.0151], ["N", 0.1735, 0.1744, 0.0136], ["N", 0.3346, 0.5027, 0.0136], ["N", 0.508, 0.8369, 0.0144], ["N", 0.5047, 0.3386, 0.0132], ["N", 0.6671, 0.6647, 0.0141], ["N", 0.8386, 0.0031, 0.0148], ["N", 0.6655, 0.1691, 0.014], ["N", 0.8375, 0.5035, 0.013], ["N", 0.9966, 0.8396, 0.0138], ["N", 0.0021, 0.3344, 0.0132], ["Ga", 0.1659, 0.6667, 0.0573], ["Ga", 0.3338, 0.0009, 0.0575], ["Ga", 0.1674, 0.1675, 0.0565], ["Ga", 0.3336, 0.4994, 0.0567], ["Ga", 0.5017, 0.8342, 0.0572], ["Ga", 0.501, 0.3344, 0.0563], ["Ga", 0.6665, 0.6659, 0.0569], ["Ga", 0.8346, 0.0002, 0.0572], ["Ga", 0.6665, 0.1675, 0.0569], ["Ga", 0.8338, 0.5003, 0.0563], ["Ga", 0.9987, 0.8344, 0.0568], ["Ga", 0.0009, 0.3337, 0.0565], ["N", 0.0, 0.5, 0.0712], ["N", 0.1667, 0.8333, 0.0712], ["N", 0.0, 0.0, 0.0712], ["N", 0.1667, 0.3333, 0.0712], ["N", 0.3333, 0.6667, 0.0712], ["N", 0.3333, 0.1667, 0.0712], ["N", 0.5, 0.5, 0.0712], ["N", 0.6667, 0.8333, 0.0712], ["N", 0.5, 0.0, 0.0712], ["N", 0.6667, 0.3333, 0.0712], ["N", 0.8333, 0.6667, 0.0712], ["N", 0.8333, 0.1667, 0.0712], ["Ga", 0.0, 0.5, 0.1142], ["Ga", 0.1667, 0.8333, 0.1142], ["Ga", 0.0, 0.0, 0.1142], ["Ga", 0.1667, 0.3333, 0.1142], ["Ga", 0.3333, 0.6667, 0.1142], ["Ga", 0.3333, 0.1667, 0.1142], ["Ga", 0.5, 0.5, 0.1142], ["Ga", 0.6667, 0.8333, 0.1142], ["Ga", 0.5, 0.0, 0.1142], ["Ga", 0.6667, 0.3333, 0.1142], ["Ga", 0.8333, 0.6667, 0.1142], ["Ga", 0.8333, 0.1667, 0.1142], ["N", 0.1667, 0.6667, 0.1283], ["N", 0.3333, 1.0, 0.1283], ["N", 0.1667, 0.1667, 0.1283], ["N", 0.3333, 0.5, 0.1283], ["N", 0.5, 0.8333, 0.1283], ["N", 0.5, 0.3333, 0.1283], ["N", 0.6667, 0.6667, 0.1283], ["N", 0.8333, 1.0, 0.1283], ["N", 0.6667, 0.1667, 0.1283], ["N", 0.8333, 0.5, 0.1283], ["N", 0.0, 0.8333, 0.1283], ["N", 1.0, 0.3333, 0.1283], ["Ga", 0.1667, 0.6667, 0.1713], ["Ga", 0.3333, 1.0, 0.1713], ["Ga", 0.1667, 0.1667, 0.1713], ["Ga", 0.3333, 0.5, 0.1713], ["Ga", 0.5, 0.8333, 0.1713], ["Ga", 0.5, 0.3333, 0.1713], ["Ga", 0.6667, 0.6667, 0.1713], ["Ga", 0.8333, 1.0, 0.1713], ["Ga", 0.6667, 0.1667, 0.1713], ["Ga", 0.8333, 0.5, 0.1713], ["Ga", 0.0, 0.8333, 0.1713], ["Ga", 1.0, 0.3333, 0.1713], ["N", 0.0, 0.5, 0.1854], ["N", 0.1667, 0.8333, 0.1854], ["N", 0.0, 0.0, 0.1854], ["N", 0.1667, 0.3333, 0.1854], ["N", 0.3333, 0.6667, 0.1854], ["N", 0.3333, 0.1667, 0.1854], ["N", 0.5, 0.5, 0.1854], ["N", 0.6667, 0.8333, 0.1854], ["N", 0.5, 0.0, 0.1854], ["N", 0.6667, 0.3333, 0.1854], ["N", 0.8333, 0.6667, 0.1854], ["N", 0.8333, 0.1667, 0.1854], ["Ga", 0.0, 0.5, 0.2284], ["Ga", 0.1667, 0.8333, 0.2284], ["Ga", 0.0, 0.0, 0.2284], ["Ga", 0.1667, 0.3333, 0.2284], ["Ga", 0.3333, 0.6667, 0.2284], ["Ga", 0.3333, 0.1667, 0.2284], ["Ga", 0.5, 0.5, 0.2284], ["Ga", 0.6667, 0.8333, 0.2284], ["Ga", 0.5, 0.0, 0.2284], ["Ga", 0.6667, 0.3333, 0.2284], ["Ga", 0.8333, 0.6667, 0.2284], ["Ga", 0.8333, 0.1667, 0.2284], ["N", 0.1667, 0.6667, 0.2425], ["N", 0.3333, 1.0, 0.2425], ["N", 0.1667, 0.1667, 0.2425], ["N", 0.3333, 0.5, 0.2425], ["N", 0.5, 0.8333, 0.2425], ["N", 0.5, 0.3333, 0.2425], ["N", 0.6667, 0.6667, 0.2425], ["N", 0.8333, 1.0, 0.2425], ["N", 0.6667, 0.1667, 0.2425], ["N", 0.8333, 0.5, 0.2425], ["N", 0.0, 0.8333, 0.2425], ["N", 1.0, 0.3333, 0.2425], ["H", 0.3333, 1.0, 0.2649], ["H", 0.1667, 0.1667, 0.2649], ["H", 0.3333, 0.5, 0.2649], ["H", 0.5, 0.8333, 0.2649], ["H", 0.6667, 0.6667, 0.2649], ["H", 0.6667, 0.1667, 0.2649], ["H", 0.8333, 0.5, 0.2649], ["H", 0.0, 0.8333, 0.2649], ["H", 1.0, 0.3333, 0.2649], ["Y", 0.2538, 0.1881, 0.8066], ["O", 0.9642, 0.9846, 0.6602], ["O", 0.0486, 0.2377, 0.8934], ["O", 0.3527, 0.162, 0.6565], ["O", 0.7056, 0.5325, 0.8969], ["Y", 0.7868, 0.021, 0.6833], ["Y", 0.5044, 0.3719, 0.8691], ["O", 0.3922, 0.1633, 0.8387], ["O", 0.8314, 0.6696, 0.9576], ["O", 0.5702, 0.3779, 0.7007], ["O", 0.0077, 0.4928, 0.958], ["O", 0.9998, 0.4073, 0.8369], ["Y", 0.7753, 0.5056, 0.8161], ["O", 0.4837, 0.9835, 0.9601], ["O", 0.3372, 0.6599, 0.6596], ["Y", 0.9945, 0.8641, 0.9348], ["Y", 0.2766, 0.5319, 0.752], ["O", 0.9115, 0.6823, 0.8465], ["O", 0.7675, 0.8496, 0.7953], ["O", 0.0945, 0.8204, 0.7196], ["O", 0.8252, 0.8069, 0.8922], ["O", 0.2004, 0.6351, 0.7165], ["Y", 0.8503, 0.5113, 0.9313], ["Y", 0.0649, 0.1736, 0.7479], ["O", 0.9321, 0.4252, 0.8979], ["Y", 0.514, 0.1513, 0.6814], ["O", 0.6365, 0.0289, 0.7609], ["Y", 0.5476, 0.1698, 0.8094], ["O", 0.8155, 0.1412, 0.9612], ["O", 0.0937, 0.014, 0.7749], ["O", 0.5652, 0.8666, 0.7112], ["Y", 0.9704, 0.2975, 0.9345], ["Y", 0.0551, 0.6223, 0.869], ["Y", 0.3361, 0.3092, 0.6853], ["O", 0.3848, 0.9327, 0.9009], ["Y", 0.2696, 0.0039, 0.8706], ["O", 0.6481, 0.5872, 0.8442], ["Y", 0.6688, 0.4969, 0.7415], ["O", 0.2422, 0.6122, 0.8936], ["O", 0.3873, 0.1293, 0.7789], ["Be", 0.9319, 0.3278, 0.8075], ["O", 0.418, 0.997, 0.7183], ["Be", 0.6395, 0.4677, 0.668], ["O", 0.696, 0.1406, 0.9081], ["O", 0.6836, 0.6801, 0.7214], ["Be", 0.7754, 0.6593, 0.8706], ["O", 0.5314, 0.7555, 0.9104], ["O", 0.8382, 0.4515, 0.7291], ["Y", 0.0338, 0.634, 0.7461], ["Be", 0.5667, 0.0022, 0.7269], ["Y", 0.2087, 0.4246, 0.8642], ["O", 0.6635, 0.3415, 0.6538], ["Y", 0.804, 0.2536, 0.8692], ["O", 0.3403, 0.3771, 0.8362], ["Y", 0.3423, 0.7724, 0.8065], ["O", 0.496, 0.5205, 0.9575], ["O", 0.937, 0.211, 0.7872], ["O", 0.8161, 0.0761, 0.8503], ["O", 0.1459, 0.8255, 0.6578], ["O", 0.1759, 0.3507, 0.9559], ["Y", 0.8174, 0.2452, 0.7492], ["O", 0.4038, 0.1974, 0.8991], ["Y", 0.9573, 0.0221, 0.8735], ["Y", 0.159, 0.468, 0.6843], ["Y", 0.6765, 0.8369, 0.7494], ["O", 0.2467, 0.3448, 0.7742], ["Y", 0.5181, 0.1643, 0.933], ["O", 0.3587, 0.1783, 0.9595], ["Y", 0.3002, 0.8146, 0.6865], ["O", 0.3502, 0.4143, 0.8973], ["O", 0.5168, 0.4936, 0.6564], ["O", 0.8919, 0.6554, 0.7782], ["Y", 0.2483, 0.7829, 0.9344], ["O", 0.0876, 0.0192, 0.8376], ["O", 0.671, 0.3233, 0.8471], ["O", 0.8379, 0.2009, 0.6563], ["O", 0.6946, 0.1566, 0.7077], ["O", 0.2149, 0.1556, 0.7186], ["Y", 0.7436, 0.0224, 0.8071], ["O", 0.799, 0.6156, 0.661], ["Y", 0.5302, 0.6716, 0.6852], ["O", 0.1882, 0.3271, 0.6565], ["Y", 0.6609, 0.667, 0.9281], ["O", 0.1529, 0.8592, 0.9624], ["Y", 0.8326, 0.3713, 0.6824], ["O", 0.3506, 0.4934, 0.7092], ["O", 0.1216, 0.0173, 0.9007], ["Y", 0.6425, 0.9612, 0.9373], ["O", 0.3763, 0.6442, 0.8371], ["O", 0.1747, 0.6318, 0.778], ["O", 0.0374, 0.0516, 0.9577], ["O", 0.3308, 0.6874, 0.9623], ["O", 0.2403, 0.8041, 0.8465], ["Y", 0.9701, 0.814, 0.681], ["Y", 0.2323, 0.2078, 0.9277], ["O", 0.024, 0.335, 0.7237], ["Y", 0.4327, 0.7991, 0.8735], ["O", 0.6716, 0.8335, 0.6561], ["Y", 0.3389, 0.5441, 0.933], ["O", 0.5316, 0.97, 0.8234], ["O", 0.0472, 0.7168, 0.9096], ["O", 0.0143, 0.5032, 0.6576], ["O", 0.5925, 0.451, 0.7869], ["O", 0.7897, 0.3203, 0.7944], ["O", 0.8622, 0.0171, 0.7282], ["Y", 0.4949, 0.5615, 0.8112], ["O", 0.7106, 0.8365, 0.9604], ["Y", 0.2523, 0.0165, 0.7427], ["Y", 0.9569, 0.8463, 0.8056], ["O", 0.4762, 0.9735, 0.6563], ["O", 0.4659, 0.6892, 0.7753], ["O", 0.6824, 0.3421, 0.9573]]}, "structure_after_r2scan": {"lattice_angstrom": [[9.567, 5.524, 0.0], [-9.567, 5.524, 0.0], [0.0, 0.0, 45.482]], "sites_fractional": [["Ga", 0.0036, 0.5009, 0.617], ["Ga", 0.1659, 0.8321, 0.6177], ["Ga", 0.9942, 0.9991, 0.6202], ["Ga", 0.1674, 0.3286, 0.6173], ["Ga", 0.3358, 0.665, 0.6179], ["Ga", 0.3321, 0.1619, 0.6168], ["Ga", 0.4988, 0.4968, 0.6158], ["Ga", 0.668, 0.833, 0.6164], ["Ga", 0.4981, 0.9947, 0.6165], ["Ga", 0.6639, 0.3299, 0.6131], ["Ga", 0.8247, 0.6548, 0.6188], ["Ga", 0.8352, 0.1724, 0.6166], ["N", 0.1698, 0.6674, 0.6035], ["N", 0.3313, 0.996, 0.6026], ["N", 0.163, 0.1597, 0.6037], ["N", 0.3328, 0.498, 0.6031], ["N", 0.4997, 0.8296, 0.6026], ["N", 0.4966, 0.3303, 0.6015], ["N", 0.6667, 0.6644, 0.6028], ["N", 0.8335, 0.0032, 0.6033], ["N", 0.6644, 0.1628, 0.6022], ["N", 0.8353, 0.498, 0.6025], ["N", 0.9934, 0.8283, 0.6056], ["N", 0.0042, 0.335, 0.6027], ["Ga", 0.1676, 0.6671, 0.5603], ["Ga", 0.333, 0.9995, 0.5599], ["Ga", 0.1657, 0.1653, 0.5605], ["Ga", 0.3331, 0.5, 0.56], ["Ga", 0.4997, 0.8326, 0.5599], ["Ga", 0.4987, 0.3328, 0.5591], ["Ga", 0.6672, 0.6665, 0.5599], ["Ga", 0.834, 0.0008, 0.5603], ["Ga", 0.6663, 0.1653, 0.5594], ["Ga", 0.8346, 0.5009, 0.5596], ["Ga", 0.9987, 0.8329, 0.5612], ["Ga", 0.0009, 0.3338, 0.5599], ["N", 0.0, 0.5, 0.5457], ["N", 0.1667, 0.8333, 0.5457], ["N", 0.0, 0.0, 0.5457], ["N", 0.1667, 0.3333, 0.5457], ["N", 0.3333, 0.6667, 0.5457], ["N", 0.3333, 0.1667, 0.5457], ["N", 0.5, 0.5, 0.5457], ["N", 0.6667, 0.8333, 0.5457], ["N", 0.5, 0.0, 0.5457], ["N", 0.6667, 0.3333, 0.5457], ["N", 0.8333, 0.6667, 0.5457], ["N", 0.8333, 0.1667, 0.5457], ["Ga", 0.0, 0.5, 0.5027], ["Ga", 0.1667, 0.8333, 0.5027], ["Ga", 0.0, 0.0, 0.5027], ["Ga", 0.1667, 0.3333, 0.5027], ["Ga", 0.3333, 0.6667, 0.5027], ["Ga", 0.3333, 0.1667, 0.5027], ["Ga", 0.5, 0.5, 0.5027], ["Ga", 0.6667, 0.8333, 0.5027], ["Ga", 0.5, 0.0, 0.5027], ["Ga", 0.6667, 0.3333, 0.5027], ["Ga", 0.8333, 0.6667, 0.5027], ["Ga", 0.8333, 0.1667, 0.5027], ["N", 0.1667, 0.6667, 0.4886], ["N", 0.3333, 1.0, 0.4886], ["N", 0.1667, 0.1667, 0.4886], ["N", 0.3333, 0.5, 0.4886], ["N", 0.5, 0.8333, 0.4886], ["N", 0.5, 0.3333, 0.4886], ["N", 0.6667, 0.6667, 0.4886], ["N", 0.8333, 1.0, 0.4886], ["N", 0.6667, 0.1667, 0.4886], ["N", 0.8333, 0.5, 0.4886], ["N", 0.0, 0.8333, 0.4886], ["N", 1.0, 0.3333, 0.4886], ["Ga", 0.1667, 0.6667, 0.4456], ["Ga", 0.3333, 1.0, 0.4456], ["Ga", 0.1667, 0.1667, 0.4456], ["Ga", 0.3333, 0.5, 0.4456], ["Ga", 0.5, 0.8333, 0.4456], ["Ga", 0.5, 0.3333, 0.4456], ["Ga", 0.6667, 0.6667, 0.4456], ["Ga", 0.8333, 1.0, 0.4456], ["Ga", 0.6667, 0.1667, 0.4456], ["Ga", 0.8333, 0.5, 0.4456], ["Ga", 0.0, 0.8333, 0.4456], ["Ga", 1.0, 0.3333, 0.4456], ["N", 0.0, 0.5, 0.4315], ["N", 0.1667, 0.8333, 0.4315], ["N", 0.0, 0.0, 0.4315], ["N", 0.1667, 0.3333, 0.4315], ["N", 0.3333, 0.6667, 0.4315], ["N", 0.3333, 0.1667, 0.4315], ["N", 0.5, 0.5, 0.4315], ["N", 0.6667, 0.8333, 0.4315], ["N", 0.5, 0.0, 0.4315], ["N", 0.6667, 0.3333, 0.4315], ["N", 0.8333, 0.6667, 0.4315], ["N", 0.8333, 0.1667, 0.4315], ["Ga", 0.0, 0.5, 0.3885], ["Ga", 0.1667, 0.8333, 0.3885], ["Ga", 0.0, 0.0, 0.3885], ["Ga", 0.1667, 0.3333, 0.3885], ["Ga", 0.3333, 0.6667, 0.3885], ["Ga", 0.3333, 0.1667, 0.3885], ["Ga", 0.5, 0.5, 0.3885], ["Ga", 0.6667, 0.8333, 0.3885], ["Ga", 0.5, 0.0, 0.3885], ["Ga", 0.6667, 0.3333, 0.3885], ["Ga", 0.8333, 0.6667, 0.3885], ["Ga", 0.8333, 0.1667, 0.3885], ["N", 0.1667, 0.6667, 0.3744], ["N", 0.3333, 1.0, 0.3744], ["N", 0.1667, 0.1667, 0.3744], ["N", 0.3333, 0.5, 0.3744], ["N", 0.5, 0.8333, 0.3744], ["N", 0.5, 0.3333, 0.3744], ["N", 0.6667, 0.6667, 0.3744], ["N", 0.8333, 1.0, 0.3744], ["N", 0.6667, 0.1667, 0.3744], ["N", 0.8333, 0.5, 0.3744], ["N", 0.0, 0.8333, 0.3744], ["N", 1.0, 0.3333, 0.3744], ["H", 0.3333, 1.0, 0.352], ["H", 0.1667, 0.1667, 0.352], ["H", 0.3333, 0.5, 0.352], ["H", 0.5, 0.8333, 0.352], ["H", 0.6667, 0.6667, 0.352], ["H", 0.6667, 0.1667, 0.352], ["H", 0.8333, 0.5, 0.352], ["H", 0.0, 0.8333, 0.352], ["H", 1.0, 0.3333, 0.352], ["Ga", 0.0026, 0.5013, 0.9988], ["Ga", 0.1641, 0.8382, 0.0018], ["Ga", 0.005, 0.0117, 0.9981], ["Ga", 0.1682, 0.3362, 0.9986], ["Ga", 0.3346, 0.6724, 0.0021], ["Ga", 0.3368, 0.1691, 0.9995], ["Ga", 0.4996, 0.5018, 0.9984], ["Ga", 0.6753, 0.8334, 0.0003], ["Ga", 0.4972, 0.9989, 0.0011], ["Ga", 0.6686, 0.336, 0.9982], ["Ga", 0.8323, 0.6677, 0.9994], ["Ga", 0.8291, 0.1627, 0.0012], ["N", 0.1647, 0.6694, 0.0145], ["N", 0.3333, 0.002, 0.0149], ["N", 0.1721, 0.1733, 0.0136], ["N", 0.3331, 0.5021, 0.0135], ["N", 0.5071, 0.8363, 0.0142], ["N", 0.5034, 0.3377, 0.0132], ["N", 0.6662, 0.664, 0.0141], ["N", 0.8373, 0.0015, 0.0148], ["N", 0.6643, 0.1685, 0.014], ["N", 0.8358, 0.5022, 0.0129], ["N", 0.9956, 0.8381, 0.0136], ["N", 0.0001, 0.333, 0.0132], ["Ga", 0.1657, 0.6666, 0.0572], ["Ga", 0.3335, 0.0008, 0.0574], ["Ga", 0.1673, 0.1675, 0.0565], ["Ga", 0.3333, 0.4994, 0.0567], ["Ga", 0.5017, 0.8341, 0.0571], ["Ga", 0.5008, 0.3343, 0.0563], ["Ga", 0.6664, 0.6659, 0.0569], ["Ga", 0.8344, 1.0, 0.0571], ["Ga", 0.6663, 0.1674, 0.0569], ["Ga", 0.8336, 0.5002, 0.0563], ["Ga", 0.9985, 0.8342, 0.0566], ["Ga", 0.0006, 0.3335, 0.0565], ["N", 0.0, 0.5, 0.0712], ["N", 0.1667, 0.8333, 0.0712], ["N", 0.0, 0.0, 0.0712], ["N", 0.1667, 0.3333, 0.0712], ["N", 0.3333, 0.6667, 0.0712], ["N", 0.3333, 0.1667, 0.0712], ["N", 0.5, 0.5, 0.0712], ["N", 0.6667, 0.8333, 0.0712], ["N", 0.5, 0.0, 0.0712], ["N", 0.6667, 0.3333, 0.0712], ["N", 0.8333, 0.6667, 0.0712], ["N", 0.8333, 0.1667, 0.0712], ["Ga", 0.0, 0.5, 0.1142], ["Ga", 0.1667, 0.8333, 0.1142], ["Ga", 0.0, 0.0, 0.1142], ["Ga", 0.1667, 0.3333, 0.1142], ["Ga", 0.3333, 0.6667, 0.1142], ["Ga", 0.3333, 0.1667, 0.1142], ["Ga", 0.5, 0.5, 0.1142], ["Ga", 0.6667, 0.8333, 0.1142], ["Ga", 0.5, 0.0, 0.1142], ["Ga", 0.6667, 0.3333, 0.1142], ["Ga", 0.8333, 0.6667, 0.1142], ["Ga", 0.8333, 0.1667, 0.1142], ["N", 0.1667, 0.6667, 0.1283], ["N", 0.3333, 1.0, 0.1283], ["N", 0.1667, 0.1667, 0.1283], ["N", 0.3333, 0.5, 0.1283], ["N", 0.5, 0.8333, 0.1283], ["N", 0.5, 0.3333, 0.1283], ["N", 0.6667, 0.6667, 0.1283], ["N", 0.8333, 1.0, 0.1283], ["N", 0.6667, 0.1667, 0.1283], ["N", 0.8333, 0.5, 0.1283], ["N", 0.0, 0.8333, 0.1283], ["N", 1.0, 0.3333, 0.1283], ["Ga", 0.1667, 0.6667, 0.1713], ["Ga", 0.3333, 1.0, 0.1713], ["Ga", 0.1667, 0.1667, 0.1713], ["Ga", 0.3333, 0.5, 0.1713], ["Ga", 0.5, 0.8333, 0.1713], ["Ga", 0.5, 0.3333, 0.1713], ["Ga", 0.6667, 0.6667, 0.1713], ["Ga", 0.8333, 1.0, 0.1713], ["Ga", 0.6667, 0.1667, 0.1713], ["Ga", 0.8333, 0.5, 0.1713], ["Ga", 0.0, 0.8333, 0.1713], ["Ga", 1.0, 0.3333, 0.1713], ["N", 0.0, 0.5, 0.1854], ["N", 0.1667, 0.8333, 0.1854], ["N", 0.0, 0.0, 0.1854], ["N", 0.1667, 0.3333, 0.1854], ["N", 0.3333, 0.6667, 0.1854], ["N", 0.3333, 0.1667, 0.1854], ["N", 0.5, 0.5, 0.1854], ["N", 0.6667, 0.8333, 0.1854], ["N", 0.5, 0.0, 0.1854], ["N", 0.6667, 0.3333, 0.1854], ["N", 0.8333, 0.6667, 0.1854], ["N", 0.8333, 0.1667, 0.1854], ["Ga", 0.0, 0.5, 0.2284], ["Ga", 0.1667, 0.8333, 0.2284], ["Ga", 0.0, 0.0, 0.2284], ["Ga", 0.1667, 0.3333, 0.2284], ["Ga", 0.3333, 0.6667, 0.2284], ["Ga", 0.3333, 0.1667, 0.2284], ["Ga", 0.5, 0.5, 0.2284], ["Ga", 0.6667, 0.8333, 0.2284], ["Ga", 0.5, 0.0, 0.2284], ["Ga", 0.6667, 0.3333, 0.2284], ["Ga", 0.8333, 0.6667, 0.2284], ["Ga", 0.8333, 0.1667, 0.2284], ["N", 0.1667, 0.6667, 0.2425], ["N", 0.3333, 1.0, 0.2425], ["N", 0.1667, 0.1667, 0.2425], ["N", 0.3333, 0.5, 0.2425], ["N", 0.5, 0.8333, 0.2425], ["N", 0.5, 0.3333, 0.2425], ["N", 0.6667, 0.6667, 0.2425], ["N", 0.8333, 1.0, 0.2425], ["N", 0.6667, 0.1667, 0.2425], ["N", 0.8333, 0.5, 0.2425], ["N", 0.0, 0.8333, 0.2425], ["N", 1.0, 0.3333, 0.2425], ["H", 0.3333, 1.0, 0.2649], ["H", 0.1667, 0.1667, 0.2649], ["H", 0.3333, 0.5, 0.2649], ["H", 0.5, 0.8333, 0.2649], ["H", 0.6667, 0.6667, 0.2649], ["H", 0.6667, 0.1667, 0.2649], ["H", 0.8333, 0.5, 0.2649], ["H", 0.0, 0.8333, 0.2649], ["H", 1.0, 0.3333, 0.2649], ["Y", 0.2299, 0.1791, 0.8101], ["O", 0.9647, 0.9836, 0.661], ["O", 0.0484, 0.2312, 0.895], ["O", 0.3499, 0.1648, 0.6569], ["O", 0.6978, 0.5257, 0.8957], ["Y", 0.7828, 0.0208, 0.6837], ["Y", 0.4944, 0.3672, 0.8688], ["O", 0.3794, 0.1587, 0.837], ["O", 0.8259, 0.6642, 0.9574], ["O", 0.5759, 0.3851, 0.7008], ["O", 0.0008, 0.4883, 0.958], ["O", 0.9931, 0.4072, 0.8373], ["Y", 0.7596, 0.4873, 0.816], ["O", 0.4826, 0.9839, 0.9602], ["O", 0.3416, 0.6605, 0.6596], ["Y", 0.9913, 0.8581, 0.9351], ["Y", 0.2715, 0.5323, 0.752], ["O", 0.8984, 0.6698, 0.8454], ["O", 0.772, 0.8567, 0.7946], ["O", 0.0757, 0.817, 0.722], ["O", 0.8168, 0.7983, 0.8911], ["O", 0.204, 0.6449, 0.7165], ["Y", 0.8442, 0.5062, 0.9305], ["Y", 0.0741, 0.1785, 0.7487], ["O", 0.9269, 0.4186, 0.8975], ["Y", 0.5092, 0.156, 0.6827], ["O", 0.631, 0.0278, 0.7615], ["Y", 0.5314, 0.1521, 0.8082], ["O", 0.8106, 0.1357, 0.9614], ["O", 0.0919, 0.0172, 0.7758], ["O", 0.5622, 0.8681, 0.7109], ["Y", 0.9632, 0.2923, 0.9345], ["Y", 0.048, 0.6163, 0.8679], ["Y", 0.3343, 0.3112, 0.6863], ["O", 0.3811, 0.9288, 0.9006], ["Y", 0.2655, 0.9986, 0.8706], ["O", 0.6334, 0.5717, 0.8416], ["Y", 0.6735, 0.4996, 0.7427], ["O", 0.236, 0.609, 0.8941], ["O", 0.3396, 0.9901, 0.786], ["Be", 0.9312, 0.3238, 0.8081], ["O", 0.4171, 0.9999, 0.7187], ["Be", 0.6389, 0.468, 0.6681], ["O", 0.6937, 0.138, 0.9084], ["O", 0.683, 0.6841, 0.7228], ["Be", 0.7664, 0.6495, 0.8692], ["O", 0.5247, 0.7508, 0.9101], ["O", 0.8369, 0.4438, 0.7294], ["Y", 0.0292, 0.6274, 0.7458], ["Be", 0.5657, 0.0056, 0.7271], ["Y", 0.199, 0.4218, 0.8659], ["O", 0.6606, 0.3405, 0.6537], ["Y", 0.7929, 0.2472, 0.8688], ["O", 0.3217, 0.3663, 0.8379], ["Y", 0.3382, 0.7902, 0.8046], ["O", 0.4934, 0.5193, 0.9578], ["O", 0.9487, 0.2136, 0.7882], ["O", 0.824, 0.0809, 0.8504], ["O", 0.1577, 0.8277, 0.6586], ["O", 0.1707, 0.3466, 0.9563], ["Y", 0.8218, 0.2372, 0.7491], ["O", 0.396, 0.1916, 0.8985], ["Y", 0.9499, 0.0141, 0.8745], ["Y", 0.1605, 0.4744, 0.6847], ["Y", 0.6704, 0.839, 0.7504], ["O", 0.2578, 0.3532, 0.7766], ["Y", 0.5124, 0.1609, 0.9327], ["O", 0.354, 0.1756, 0.9594], ["Y", 0.3191, 0.8196, 0.686], ["O", 0.3464, 0.4125, 0.8978], ["O", 0.5154, 0.4931, 0.6567], ["O", 0.872, 0.6387, 0.777], ["Y", 0.2415, 0.7738, 0.933], ["O", 0.0739, 0.0067, 0.838], ["O", 0.6551, 0.3091, 0.847], ["O", 0.839, 0.2011, 0.6569], ["O", 0.6915, 0.157, 0.7081], ["O", 0.2346, 0.1636, 0.7222], ["Y", 0.747, 0.0279, 0.8079], ["O", 0.7982, 0.6157, 0.6612], ["Y", 0.5354, 0.67, 0.686], ["O", 0.1864, 0.3293, 0.6575], ["Y", 0.6553, 0.6631, 0.9272], ["O", 0.1492, 0.8502, 0.962], ["Y", 0.8278, 0.3698, 0.6822], ["O", 0.351, 0.4966, 0.7094], ["O", 0.1163, 0.0093, 0.9007], ["Y", 0.6357, 0.9557, 0.937], ["O", 0.3701, 0.641, 0.836], ["O", 0.1687, 0.6289, 0.7784], ["O", 0.0339, 0.0454, 0.9578], ["O", 0.3272, 0.686, 0.9623], ["O", 0.2352, 0.7997, 0.8468], ["Y", 0.9761, 0.8121, 0.68], ["Y", 0.2254, 0.2029, 0.9274], ["O", 0.0423, 0.3503, 0.727], ["Y", 0.4281, 0.7943, 0.872], ["O", 0.6708, 0.8334, 0.6565], ["Y", 0.335, 0.5397, 0.9336], ["O", 0.5378, 0.9705, 0.8272], ["O", 0.0392, 0.7095, 0.9089], ["O", 0.0114, 0.5029, 0.658], ["O", 0.574, 0.4087, 0.7857], ["O", 0.7802, 0.2962, 0.7962], ["O", 0.8605, 0.0395, 0.7301], ["Y", 0.4674, 0.5423, 0.81], ["O", 0.7054, 0.8323, 0.96], ["Y", 0.2435, 0.9975, 0.7447], ["Y", 0.9493, 0.8363, 0.8046], ["O", 0.489, 0.9858, 0.6568], ["O", 0.4647, 0.6874, 0.7744], ["O", 0.6775, 0.3385, 0.9572]]}, "definitions": "The barrier for holes is the channel's valence edge less the insulator's, and that for electrons is the insulator's conduction edge less the channel's. By our own rule, the glass's valence edge passes over one filled level for every 20 anions, which in oxides usually puts it 0.2 to 0.7 eV under the highest, and with nitrogen can put it further. Its conduction edge passes over up to as many empty levels that are spread over fewer than ten atoms.", "run_times": ["r²SCAN and HSE06 on the channel's crystal (4 atoms): 11 s on 16 vCPUs (Intel Xeon).", "melt, quench and vibrations of the glass with PET-MAD, 6 runs (98 atoms): 965 to 1,027 s each on 4 vCPUs (Intel Xeon).", "r²SCAN relaxation of the glass in the DFT code, 6 runs (98 atoms): 163 to 1,321 s each on 16 vCPUs (AMD EPYC, Intel Xeon).", "levels of the glass in the DFT code, once with HSE06 and twice with dielectric-dependent PBE0, 6 runs (98 atoms): 182 to 1,162 s each on 16 vCPUs (AMD EPYC, Intel Xeon).", "melt and quench of the insulator on the channel with PET-MAD, 10 runs (280 atoms): 864 to 1,283 s each on 16 vCPUs (AMD EPYC, Intel Xeon).", "r²SCAN relaxation of the stack in the DFT code, 10 runs (370 atoms): 314 to 1,028 s each on 16 vCPUs (AMD EPYC, Intel Xeon)."]}